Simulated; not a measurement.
{"formula": "Cs2NaGaCl6", "space_group": "P-3m1", "property": "electric field gradients and quadrupole couplings", "method": {"name": "r²SCAN+rVV10", "program": "dft", "known_error": "In our tests on 74 crystals, 83 quadrupole couplings of various elements lay typically 10% from the measured ones, and within 25% four times in five, though small ones can be far off."}, "notes": ["The gradients are for atoms at rest. Vzz is the tensor's principal value of largest size. A coupling is the size of eQVzz/h, for the isotope's tabulated quadrupole moment Q (Stone, IAEA, INDC(NDS)-0833, 2021).", "The remaining notes are on the crystal's structure and ground state.", "The gap of a halide in r²SCAN+rVV10 is typically 25 to 35% too narrow, by our tests."], "caution": "The crystal's structure or ground state is in some doubt; see the notes after the results.", "structure": {"cell": {"a": 7.149, "c": 6.375}, "sites": [["Cs", "2d", "1/3", "2/3", 0.2546], ["Na", "1a", 0, 0, 0], ["Ga", "1b", 0, 0, 0.5], ["Cl", "6i", 0.1586, 0.8414, 0.714]], "relaxed_in": "r²SCAN+rVV10", "starting_structure": "a calculated one from the Alexandria database"}, "values": {"sites": {"Cs": {"Vzz_1e21_V_per_m2": 4.66, "asymmetry": 0.0, "isotope": "133Cs", "quadrupole_coupling_size_MHz": 0.387, "highest_NQR_line_MHz": 0.083}, "Na": {"Vzz_1e21_V_per_m2": -0.33, "asymmetry": 0.0, "isotope": "23Na", "quadrupole_coupling_size_MHz": 0.824, "highest_NQR_line_MHz": 0.412}, "Ga": {"Vzz_1e21_V_per_m2": -0.057, "asymmetry": 0.0, "isotope": "69Ga", "quadrupole_coupling_size_MHz": 0.236, "highest_NQR_line_MHz": 0.118}, "Cl": {"Vzz_1e21_V_per_m2": 12.5, "asymmetry": 0.12, "Vzz_axis": "towards a neighbouring Ga", "isotope": "35Cl", "quadrupole_coupling_size_MHz": 24.8, "highest_NQR_line_MHz": 12.4}}}, "ground_state": {"method": "r²SCAN+rVV10", "program": "dft", "energy_above_hull_meV_per_atom": 21, "magnetic_order": "none"}, "notes_on_the_results": {"notes": ["Among the atoms of Cl, Vzz lies along 3 different directions.", "By Löwdin's projections, Cl's p orbital along the axis of Vzz holds 1.68 electrons, and the two across it 1.89 each on average. These counts move charge from anions to cations, so they compare only between sites with like neighbours, and to about 0.03 electron. In our tests such counts followed large changes of a gradient, but not always those of about 10%.", "The remaining notes are on the crystal's structure and ground state.", "Another structure of this formula, one from the Materials Project in space group Fm-3m, lies 15 meV per atom below the crystal."]}, "run_times": {"this_property": ["r²SCAN+rVV10 single point with electric field gradients (10 atoms, 162 k-points): 27 s on 4 vCPUs (Intel Xeon).", "r²SCAN+rVV10 single point (10 atoms, 162 k-points): 29 s on 4 vCPUs (Intel Xeon).", "Together these used 3.7 vCPU-minutes."]}}